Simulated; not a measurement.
{"material": "amorphous Si₉₀La₁₀ oxide", "nominal_atomic_percent": {"La": 3.39, "O": 66.1, "Si": 30.51}, "how_its_cells_were_made": "The learned potential PET-MAD-S 1.6 cooled 6 melts of about 100 atoms (starting temperature 4100 to 4500 K) at 91 to 99 K/ps, with its pressure corrected to DFT's, to 45% of their starting temperature, and then to 300 K in a few ps. VASP, in r²SCAN+rVV10 without spin, then relaxed each glass's atoms and volume at 0 K. Springs kept the hot anions from pairing. So fast a quench leaves more disorder than a real glass has, and the composition may really crystallise or unmix.", "cell": "Number 3 of 6. One cell's values scatter about the glass's.", "atoms_in_the_cell": {"La": 4, "O": 66, "Si": 30}, "structure": {"method": "A learned potential's quench, last relaxed in r²SCAN+rVV10 by our DFT code.", "cubic_cell_side_angstrom": 11.251, "positions_angstrom": {"La": [[1.71, 4.21, 4.91], [2.92, 1.13, 2.86], [4.96, 1.68, 11.09], [10.74, 10.43, 3.73]], "O": [[1.15, 6.2, 9.12], [5.08, 1.78, 2.44], [3.6, 10.46, 7.47], [8.55, 10.27, 0.47], [8.95, 7.68, 0.51], [10.96, 2.07, 9.27], [8.65, 6.69, 3.94], [1.82, 9.8, 0.06], [7.12, 1.01, 1.22], [7.6, 5.7, 10.91], [11.24, 8.32, 10.13], [7.35, 7.56, 6.83], [10.62, 9.24, 1.86], [0.81, 2.66, 7.04], [10.5, 5.42, 2.53], [6.24, 9.7, 5.87], [7.62, 0.96, 6.39], [3.78, 10.87, 1.38], [0.74, 6.51, 0.62], [5.73, 0.58, 7.98], [2.82, 2.39, 0.63], [4.33, 11.12, 9.97], [4.81, 7.49, 6.41], [3.66, 2.92, 4.51], [8.74, 9.78, 7.26], [1.39, 0.11, 6.4], [9.52, 0.61, 2.38], [5.43, 4.89, 0.74], [6.5, 10.95, 3.46], [1.8, 3.5, 9.56], [0.98, 7.75, 6.88], [10.04, 6.02, 10.09], [4.12, 8.55, 11.04], [9.19, 1.52, 11.1], [0.74, 1.89, 4.57], [2.18, 1.14, 8.64], [6.24, 4.24, 4.18], [7.49, 2.1, 3.6], [6.34, 7.69, 4.31], [5.63, 2.92, 6.35], [8.99, 4.18, 4.28], [2.89, 7.57, 4.6], [10.16, 0.69, 6.27], [1.73, 5.09, 2.9], [4.27, 9.75, 4.12], [1.27, 9.96, 8.66], [7.68, 4.24, 1.97], [4.19, 5.2, 5.19], [6.8, 6.71, 1.99], [5.12, 0.67, 5.39], [8.94, 0.63, 8.67], [3.05, 8.46, 2.1], [10.87, 10.94, 10.35], [2.65, 6.0, 6.85], [5.37, 9.04, 8.78], [4.92, 6.41, 9.78], [4.87, 3.62, 9.83], [10.52, 8.61, 5.03], [9.81, 7.3, 7.26], [8.24, 7.84, 9.25], [3.05, 5.02, 11.14], [1.84, 10.13, 3.7], [3.05, 7.88, 8.67], [10.87, 5.96, 5.18], [8.15, 8.89, 2.67], [0.74, 3.98, 0.74]], "Si": [[4.41, 7.94, 9.58], [7.49, 7.51, 3.19], [8.84, 0.16, 7.14], [7.62, 3.7, 3.51], [5.54, 10.53, 4.68], [0.21, 6.74, 10.35], [6.21, 8.09, 5.87], [0.41, 1.36, 6.05], [6.91, 5.38, 1.09], [8.67, 6.82, 10.45], [6.03, 1.34, 6.57], [2.94, 8.94, 3.64], [4.81, 10.59, 8.57], [3.67, 6.65, 5.7], [8.55, 8.2, 7.69], [9.78, 5.57, 3.96], [4.59, 5.0, 10.58], [10.86, 7.46, 6.04], [2.12, 3.68, 11.17], [0.71, 9.76, 10.17], [8.69, 0.54, 1.04], [3.23, 9.46, 0.8], [4.97, 3.73, 5.04], [0.66, 5.29, 1.71], [2.13, 11.0, 7.8], [9.14, 9.03, 1.34], [9.99, 0.94, 9.85], [1.92, 7.0, 7.96], [1.15, 2.38, 8.66], [6.52, 1.15, 2.73]]}}, "density": {"method": "The volume that VASP's r²SCAN+rVV10 gave after the learned potential's quench.", "known_error": "It was 4% from the measured density (root mean square) in 45 oxide glasses and dense films.", "g_per_cm3": 2.86}, "thermal_conductivity": {"method": "Calculated by the harmonic theory of Allen and Feldman, in r²SCAN+rVV10 without spin, by our plane-wave PAW DFT code. That relaxed the cell's atoms again at its volume, to 0.003 eV/Å, and found its force constants by perturbation theory, at 500 eV and Γ. They were interpolated to 4×4×4 wavevectors, with the long-ranged forces of the Born charges. A mode's diffusivity sums its couplings to the others by the heat flux, and we gave that sum's delta function a Gaussian's standard deviation of 1.5 meV, which is four spacings of the lower half of the modes. The modes have Bose–Einstein statistics, and the structure is frozen at every temperature. Anharmonicity, the long free paths of sound waves, any electrons' heat and a film's interfaces are left out.", "known_error": "It usually reads low, and it failed its check on films. For about 55 bulk oxide glasses at room temperature, it gave a median 0.8 of the measured value, and 0.65 to 1.1 for eight in ten. About a quarter of those were measured as diffusivities, which we multiplied by our own heat capacities. For 19 oxide and nitride films the median was 0.8 too, but that range was 0.5 to 1.6, and it predicted the changes between one laboratory's films no better than assuming none. In–Zn and In–Ga–Zn oxides read 0.45 to 0.75, and no oxide of Hf or Zr could be checked. Other temperatures are nearly unchecked, and the cold values can be much lower still, as Si₃N₄'s was at 100 K.", "at_300_k_w_per_m_k": 0.775, "along_x_y_and_z_at_300_k_w_per_m_k": [0.769, 0.71, 0.844], "by_temperature_w_per_m_k": {"100 K": 0.377, "150 K": 0.527, "200 K": 0.634, "250 K": 0.714, "300 K": 0.775, "400 K": 0.859, "500 K": 0.913, "600 K": 0.949}}, "dielectric_response": {"method": "Perturbation theory in r²SCAN+rVV10 by our DFT code, on a shifted 2×2×2 mesh, with the ions' part from the harmonic modes at Γ. One soft mode can dominate that part in a cell.", "known_error": "These weren't themselves checked against measurements. In 356 oxide cells both constants were a median 2% above those of a method in VASP, whose static constant erred by about 25% against measured oxides. That one was 1.6 to 1.8 times too high for five of nine films with much La or Zr, and only 0.4 to 0.6 of the four highest measured constants, those of Nb₂O₅, SrTa₂O₆, LaLuO₃ and a bismuth borate.", "electronic_dielectric_constant": 2.44, "static_dielectric_constant": 5.86, "mean_born_charges_e": {"La": 3.69, "O": -1.71, "Si": 3.26}}, "run_times": ["r²SCAN+rVV10 relaxation, perturbation theory with a field and Allen–Feldman sums in our DFT code (100 atoms): 437 s on 16 vCPUs (AMD EPYC)."]}